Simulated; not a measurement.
{"formula": "Y5Ni2Bi", "space_group": "I4/mcm", "property": "Raman spectrum", "method": {"name": "harmonic modes at Γ, from force constants by perturbation theory in r²SCAN", "program": "The DFT code, with our own scripts for the modes and their symmetries", "known_error": "In our tests on 8 metals, half of 23 measured Raman lines were met within 2.1%, but three were 13 to 15% off."}, "notes": ["Only a few kinds of bond are examined in naming a mode's motion, so it may also stretch others.", "The lines' areas aren't calculated.", "The k-points can move a metal's low modes far: in our tests a denser mesh raised one by half in one metal, and made a large imaginary one real in another.", "The vibrations are calculated without spin–orbit coupling, which can shift them with such heavy atoms."], "caution": "Some of these results are doubtful; see the notes after them.", "structure": {"cell": {"a": 7.719, "c": 13.444}, "sites": [["Y", "4c", 0, 0, 0], ["Y", "16l", 0.1554, 0.6554, 0.1343], ["Ni", "8h", 0.3681, 0.8681, 0], ["Bi", "4a", 0, 0, 0.25]], "relaxed_in": "r²SCAN", "starting_structure": "a calculated one from the Materials Project"}, "values": {"lines_allowed_by_symmetry": 13, "strongest_line_cm-1": null, "strongest_line_percent_of_area": null, "strongest_line_efficiency_1e-9_per_cm_per_sr": null, "total_efficiency_1e-9_per_cm_per_sr": null, "lines": [{"frequency_cm-1": 61, "symmetry": "Eg", "kinetic_energy_and_motion": "Bi 79%, Y 19%"}, {"frequency_cm-1": 79, "symmetry": "Eg", "kinetic_energy_and_motion": "Y 95%"}, {"frequency_cm-1": 103, "symmetry": "A1g", "kinetic_energy_and_motion": "Ni 62%, Y 38%"}, {"frequency_cm-1": 104, "symmetry": "B2g", "kinetic_energy_and_motion": "Ni 60%, Y 40%"}, {"frequency_cm-1": 105, "symmetry": "B1g", "kinetic_energy_and_motion": "Ni 55%, Y 45%"}, {"frequency_cm-1": 111, "symmetry": "Eg", "kinetic_energy_and_motion": "Y 82%; stretches Y–Bi"}, {"frequency_cm-1": 124, "symmetry": "A1g", "kinetic_energy_and_motion": "Y 72%, Ni 28%"}, {"frequency_cm-1": 126, "symmetry": "B1g", "kinetic_energy_and_motion": "Y 55%, Ni 45%"}, {"frequency_cm-1": 133, "symmetry": "Eg", "kinetic_energy_and_motion": "Y 88%; stretches Y–Bi"}, {"frequency_cm-1": 139, "symmetry": "B2g", "kinetic_energy_and_motion": "Y 89%"}, {"frequency_cm-1": 139, "symmetry": "Eg", "kinetic_energy_and_motion": "Ni 83%, Y 17%"}, {"frequency_cm-1": 157, "symmetry": "A1g", "kinetic_energy_and_motion": "Y 90%"}, {"frequency_cm-1": 163, "symmetry": "B2g", "kinetic_energy_and_motion": "Y 70%, Ni 30%"}], "optical_modes_by_where_symmetry_allows_them": {"Raman": "3A1g + 2B1g + 3B2g + 5Eg", "infrared": "4A2u + 7Eu", "neither Raman nor infrared": "2A1u + 3A2g + 3B1u + B2u"}}, "ground_state": {"method": "r²SCAN", "program": "dft", "energy_above_hull_meV_per_atom": 24, "magnetic_order": "none"}, "notes_on_the_results": {"notes": ["In r²SCAN the crystal has no gap, so any laser would be in resonance.", "A separate calculation of its harmonic spectrum, by frozen waves, found no imaginary mode at its own wavevectors."]}, "run_times": {"this_property": ["r²SCAN DFPT Γ-point phonons with their ground state (16 atoms, 245 k-points): 42 min on 16 vCPUs (AMD EPYC)."]}}